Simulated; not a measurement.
{"material": "amorphous SiO₂/largely crystalline HfO₂ with an oxide layer of 50% La and 50% Th", "family": "dipole layers between amorphous silica and largely crystalline hafnia", "design": {"dopant": "Th", "codopant": "La", "share": 50}, "added_cations_1e14_per_cm2": {"La": 3.63, "Th": 3.63}, "method": "Learned potentials made this structure. NEP89 quenched the two films, and PET-MAD relaxed them, and then, with every mass set to 25 u, melted the middle of the stack at 5000 K, held it at 3200 K for 4.5 ps, cooled it to 1400 K in 9 ps and then to 100 K, and relaxed it. r²SCAN at 500 eV (PAW, Γ point, dipole correction) then relaxed it for up to 12 steps, towards 0.12 eV/Å. Atoms tagged 0 stayed where the potentials put them, and those tagged 2 moved as one body. The undoped stacks' and crystalline oxides' values were calculated beforehand in the DFT code, with the same PAW files. A threshold shift is the vacuum step of a blank, which is the same stack with a layer of HfO₂, less this stack's.", "check_against_measurements": "This method missed its check: for six elements, differences between mean shifts were 0.32 V off, where 0.25 was allowed and predicting no change gives 0.44. That supports a large change's direction, and not its size. The other quantities are unchecked. No measured shift was compared for Th.", "limits": "There is no silicon channel, gate metal or fixed charge, and the layer was put at the interface by hand. The potentials have no explicit long-range electrostatics. PET-MAD's energies favour large dipoles more than r²SCAN's do, so it probably exaggerates differences between layers. The slab's free faces can set its gap. The melt's height is fixed by an assumed volume for each oxide, which the added thickness mostly repeats.", "note": "This is one small glass. Its step scatters from glass to glass by 0.6 to 1.2 V, depending on the layer, so only the mean of many is a prediction. A state's shares are as the DFT code divides it among the atoms, and another division would give other shares.", "zero_of_the_shifts": "The blank only adds HfO₂ to HfO₂, which should shift nothing, yet its vacuum step lies 0.26 ± 0.05 V from that of the stack with no layer, for an unknown cause. So the zero of these shifts is unsure by about that much, and those from the blank were mostly more negative than the measured ones.", "threshold_shift_of_all_cells_V": {"mean": -0.472, "standard_error": 0.069, "cells": 128, "mean_from_the_stack_with_no_layer": -0.207}, "r2SCAN": {"vacuum_step_hafnia_less_silica_eV": -1.734, "slab_gap_eV": 4.361, "highest_filled_state_shares": {"Si": 0.04, "O": 0.95, "Hf": 0.0, "Th": 0.01, "La": 0.0}, "lowest_empty_state_shares": {"Si": 0.0, "O": 0.44, "Hf": 0.48, "Th": 0.06, "La": 0.01}, "threshold_shift_V": 0.04, "largest_force_left_eV_per_angstrom": 0.055, "dopants": {"La": {"effective_coordination_number": 5.72, "oxygen_bond_angstrom": 2.455, "share_of_its_oxygens_on_Si": 0.43, "share_of_its_oxygens_on_Hf": 0.62}, "Th": {"effective_coordination_number": 5.95, "oxygen_bond_angstrom": 2.362, "share_of_its_oxygens_on_Si": 0.5, "share_of_its_oxygens_on_Hf": 0.55}}, "Si_O_Si_bridges": 40, "oxygens_on_one_Si": 16, "O_O_bonds": 0}, "structure_from_the_learned_potentials": {"cell_angstrom": [10.5, 10.5, 30.0], "elements": "Si O O O O O Si O O O O O Si Si O Si O O O Si O O O Si O Si Si Si O O Si Si O Si Si Si O O O Si Si O Si O O Si O O O O O Si O Si O O O O Si O Si O Si O O O O O O O O O O O O O O O Hf Hf O O O O O Hf Hf Hf Hf O O O O O O O Hf O Hf Hf O Hf O Hf Hf O O O O O Hf O O O O O O Hf O O O Hf O O Hf Hf O Hf O O Hf O Hf Hf O Hf O O O O O O Hf Hf O Th O La La La O O Th O O O Th Th O La O O O O O O", "tags": "1101111100111111100001001000011101100010000010000010101010100010111001111112221212212121112122112122222122211121121221121211111222122122111222111111111111111111111111", "positions_angstrom": [[0.114, 0.975, 14.152], [5.518, 7.199, 11.703], [5.498, 1.942, 7.922], [7.168, 7.679, 16.418], [0.489, 9.95, 13.724], [3.468, 7.495, 10.243], [2.345, 6.571, 9.575], [1.754, 5.112, 15.877], [8.62, 5.064, 6.822], [3.021, 6.167, 8.129], [3.207, 1.355, 12.513], [7.839, 2.181, 11.233], [4.803, 8.261, 10.679], [6.634, 2.476, 12.31], [6.677, 7.682, 13.819], [1.916, 5.09, 14.245], [9.519, 4.06, 11.787], [2.45, 4.68, 5.92], [6.457, 4.384, 8.151], [3.416, 8.642, 6.383], [3.221, 0.674, 7.562], [8.447, 5.865, 9.263], [1.993, 8.897, 7.179], [6.089, 3.212, 7.1], [0.582, 7.888, 15.373], [8.752, 9.887, 7.444], [2.376, 6.126, 6.614], [6.188, 8.374, 7.934], [5.011, 3.895, 6.096], [4.003, 1.449, 10.035], [7.043, 7.123, 12.281], [4.346, 0.779, 11.495], [9.232, 0.253, 6.145], [9.403, 2.464, 11.547], [10.407, 8.449, 13.972], [0.744, 7.982, 7.706], [3.233, 3.182, 7.915], [9.786, 8.64, 7.617], [1.002, 7.578, 9.259], [7.53, 5.58, 7.938], [8.826, 3.444, 6.724], [0.48, 1.343, 7.762], [0.002, 1.269, 6.203], [3.533, 9.895, 5.353], [1.57, 5.524, 10.479], [3.462, 3.5, 6.316], [7.404, 2.807, 6.252], [4.726, 8.61, 7.317], [8.807, 0.345, 8.764], [3.287, 2.171, 5.409], [9.933, 1.777, 12.928], [3.953, 1.818, 8.464], [7.473, 5.589, 12.674], [2.821, 0.724, 5.956], [8.177, 7.778, 11.418], [9.991, 2.781, 5.796], [5.786, 1.077, 12.18], [9.069, 2.975, 8.266], [7.814, 7.613, 14.955], [6.768, 6.92, 7.516], [9.789, 1.638, 8.823], [0.836, 6.633, 6.776], [2.947, 2.148, 13.903], [7.237, 9.408, 7.27], [4.318, 9.659, 11.349], [10.294, 1.896, 10.326], [7.499, 2.86, 13.687], [3.229, 7.18, 5.702], [1.272, 0.677, 5.442], [4.615, 6.346, 16.596], [5.508, 3.612, 12.187], [5.909, 8.55, 9.524], [9.684, 0.905, 15.488], [5.819, 5.31, 20.886], [4.259, 8.974, 18.629], [10.104, 5.357, 24.598], [2.047, 5.363, 24.637], [7.615, 3.615, 22.829], [3.45, 0.822, 16.699], [0.899, 0.107, 24.218], [8.973, 5.592, 20.907], [10.142, 3.607, 22.64], [2.048, 8.856, 24.637], [7.634, 10.333, 17.487], [4.849, 5.369, 24.579], [0.307, 0.098, 20.674], [3.48, 8.862, 23.102], [8.925, 4.507, 13.807], [5.204, 3.488, 20.389], [0.855, 8.463, 20.518], [4.85, 1.868, 24.58], [3.29, 3.862, 19.885], [10.141, 7.109, 22.641], [4.89, 7.114, 22.62], [3.791, 1.787, 21.036], [5.505, 4.176, 18.432], [8.732, 5.365, 23.125], [6.523, 4.48, 15.683], [8.732, 1.865, 23.125], [0.9, 7.11, 24.219], [7.618, 7.117, 22.829], [6.14, 0.117, 24.212], [4.849, 8.866, 24.576], [4.695, 0.08, 20.289], [0.901, 3.608, 24.22], [2.361, 0.109, 22.819], [4.889, 3.612, 22.624], [8.94, 1.554, 20.984], [0.779, 2.09, 20.338], [8.273, 2.329, 18.474], [6.142, 3.616, 24.212], [1.938, 7.309, 17.755], [3.909, 8.81, 21.06], [7.289, 5.366, 24.642], [3.499, 6.559, 19.853], [2.364, 3.612, 22.822], [10.105, 8.865, 24.597], [6.45, 5.57, 17.388], [9.38, 3.782, 15.607], [2.051, 1.858, 24.637], [2.429, 2.466, 17.467], [6.142, 7.116, 24.209], [9.679, 7.679, 18.298], [8.354, 5.068, 17.959], [2.548, 8.305, 19.379], [6.091, 8.987, 17.671], [8.712, 6.264, 14.929], [3.481, 1.861, 23.105], [7.292, 1.868, 24.647], [7.614, 0.118, 22.83], [5.258, 7.124, 20.476], [7.289, 8.868, 24.643], [3.48, 5.364, 23.105], [7.845, 0.655, 19.529], [2.361, 7.112, 22.818], [8.732, 8.867, 23.123], [8.811, 9.052, 20.963], [2.214, 10.476, 19.781], [6.343, 7.18, 18.78], [4.888, 0.115, 22.624], [10.109, 1.858, 24.593], [10.14, 0.105, 22.638], [9.649, 7.428, 20.309], [2.508, 2.067, 19.403], [4.794, 9.748, 16.258], [10.192, 5.737, 16.836], [8.893, 8.812, 14.675], [3.068, 5.001, 17.886], [5.169, 5.046, 13.841], [7.695, 2.379, 16.203], [1.877, 10.074, 16.71], [4.31, 1.101, 18.521], [10.092, 9.607, 16.938], [9.877, 0.039, 18.938], [0.575, 4.679, 18.627], [0.012, 7.56, 12.683], [9.534, 3.666, 19.869], [9.876, 6.276, 10.881], [0.419, 5.032, 13.67], [3.074, 7.925, 15.772], [6.41, 9.656, 19.72], [1.525, 1.677, 14.516], [6.246, 1.701, 20.305], [2.861, 3.781, 13.755], [4.055, 1.828, 15.039], [2.979, 6.286, 13.937]]}, "structure_after_r2SCAN": {"cell_angstrom": [10.5, 10.5, 30.0], "elements": "Si O O O O O Si O O O O O Si Si O Si O O O Si O O O Si O Si Si Si O O Si Si O Si Si Si O O O Si Si O Si O O Si O O O O O Si O Si O O O O Si O Si O Si O O O O O O O O O O O O O O O Hf Hf O O O O O Hf Hf Hf Hf O O O O O O O Hf O Hf Hf O Hf O Hf Hf O O O O O Hf O O O O O O Hf O O O Hf O O Hf Hf O Hf O O Hf O Hf Hf O Hf O O O O O O Hf Hf O Th O La La La O O Th O O O Th Th O La O O O O O O", "tags": "1101111100111111100001001000011101100010000010000010101010100010111001111112221212212121112122112122222122211121121221121211111222122122111222111111111111111111111111", "positions_angstrom": [[0.169, 1.04, 14.135], [5.571, 7.215, 11.659], [5.498, 1.942, 7.922], [7.225, 7.732, 16.332], [0.583, 10.011, 13.746], [3.483, 7.538, 10.235], [2.372, 6.584, 9.581], [1.867, 5.156, 15.79], [8.62, 5.064, 6.822], [3.021, 6.167, 8.129], [3.247, 1.377, 12.502], [7.904, 2.226, 11.157], [4.824, 8.293, 10.669], [6.696, 2.544, 12.217], [6.752, 7.715, 13.735], [2.0, 5.151, 14.154], [9.617, 4.069, 11.746], [2.45, 4.68, 5.92], [6.457, 4.384, 8.151], [3.416, 8.642, 6.383], [3.221, 0.674, 7.562], [8.44, 5.871, 9.258], [1.993, 8.897, 7.179], [6.089, 3.212, 7.1], [0.62, 7.916, 15.32], [8.752, 9.887, 7.444], [2.376, 6.126, 6.614], [6.188, 8.374, 7.934], [5.011, 3.895, 6.096], [4.009, 1.447, 10.028], [7.124, 7.211, 12.182], [4.388, 0.808, 11.486], [9.232, 0.253, 6.145], [9.464, 2.48, 11.511], [10.466, 8.511, 13.922], [0.744, 7.982, 7.706], [3.233, 3.182, 7.915], [9.786, 8.64, 7.617], [1.023, 7.586, 9.255], [7.53, 5.58, 7.938], [8.826, 3.444, 6.724], [0.48, 1.343, 7.762], [0.002, 1.269, 6.203], [3.533, 9.895, 5.353], [1.608, 5.547, 10.496], [3.462, 3.5, 6.316], [7.404, 2.807, 6.252], [4.726, 8.61, 7.317], [8.807, 0.345, 8.764], [3.287, 2.171, 5.409], [9.949, 1.781, 12.9], [3.953, 1.818, 8.464], [7.643, 5.69, 12.521], [2.821, 0.724, 5.956], [8.224, 7.911, 11.316], [9.991, 2.781, 5.796], [5.831, 1.152, 12.141], [9.069, 2.975, 8.266], [7.884, 7.664, 14.878], [6.768, 6.92, 7.516], [9.789, 1.638, 8.823], [0.836, 6.633, 6.776], [2.995, 2.217, 13.86], [7.237, 9.408, 7.27], [4.372, 9.68, 11.383], [10.356, 1.891, 10.304], [7.539, 2.946, 13.598], [3.229, 7.18, 5.702], [1.272, 0.677, 5.442], [4.68, 6.404, 16.544], [5.604, 3.702, 12.027], [5.919, 8.591, 9.515], [9.743, 0.974, 15.472], [5.921, 5.34, 20.786], [4.316, 9.027, 18.538], [10.21, 5.383, 24.514], [2.153, 5.389, 24.554], [7.721, 3.641, 22.746], [3.517, 0.848, 16.632], [1.005, 0.134, 24.134], [9.096, 5.624, 20.826], [10.248, 3.633, 22.557], [2.154, 8.882, 24.554], [7.687, 10.364, 17.443], [4.955, 5.395, 24.495], [0.408, 0.129, 20.594], [3.586, 8.888, 23.019], [8.996, 4.558, 13.727], [5.298, 3.52, 20.291], [0.94, 8.498, 20.434], [4.956, 1.894, 24.497], [3.384, 3.896, 19.831], [10.247, 7.135, 22.558], [4.996, 7.14, 22.537], [3.888, 1.825, 20.963], [5.586, 4.191, 18.327], [8.838, 5.391, 23.042], [6.59, 4.584, 15.555], [8.838, 1.891, 23.041], [1.006, 7.136, 24.136], [7.723, 7.143, 22.746], [6.246, 0.143, 24.129], [4.955, 8.892, 24.493], [4.77, 0.111, 20.212], [1.007, 3.634, 24.136], [2.467, 0.135, 22.736], [4.995, 3.638, 22.541], [9.027, 1.571, 20.912], [0.858, 2.122, 20.24], [8.378, 2.331, 18.419], [6.248, 3.642, 24.128], [2.012, 7.325, 17.693], [3.997, 8.834, 20.983], [7.395, 5.393, 24.558], [3.599, 6.591, 19.784], [2.47, 3.638, 22.739], [10.21, 8.891, 24.513], [6.507, 5.616, 17.299], [9.463, 3.839, 15.517], [2.157, 1.884, 24.553], [2.487, 2.487, 17.408], [6.248, 7.142, 24.126], [9.743, 7.701, 18.204], [8.41, 5.059, 17.831], [2.638, 8.327, 19.302], [6.15, 9.025, 17.585], [8.784, 6.321, 14.855], [3.587, 1.887, 23.022], [7.398, 1.894, 24.564], [7.719, 0.144, 22.747], [5.359, 7.166, 20.4], [7.395, 8.894, 24.559], [3.586, 5.39, 23.021], [7.918, 0.642, 19.47], [2.467, 7.138, 22.734], [8.837, 8.893, 23.04], [8.892, 9.074, 20.87], [2.317, 10.514, 19.719], [6.41, 7.214, 18.687], [4.994, 0.141, 22.54], [10.215, 1.885, 24.51], [10.246, 0.131, 22.554], [9.742, 7.46, 20.209], [2.597, 2.103, 19.331], [4.858, 9.782, 16.169], [10.269, 5.758, 16.743], [8.946, 8.877, 14.593], [3.146, 5.043, 17.829], [5.246, 5.129, 13.678], [7.77, 2.489, 16.172], [1.96, 10.097, 16.627], [4.397, 1.147, 18.44], [10.168, 9.653, 16.872], [9.964, 0.058, 18.871], [0.627, 4.722, 18.549], [0.061, 7.647, 12.621], [9.606, 3.668, 19.798], [9.896, 6.321, 10.854], [0.489, 5.116, 13.616], [3.143, 7.962, 15.7], [6.47, 9.66, 19.668], [1.558, 1.794, 14.473], [6.338, 1.73, 20.225], [2.94, 3.844, 13.657], [4.102, 1.895, 14.994], [3.052, 6.354, 13.836]]}, "run_times": ["melt and quench of 2 cells with the learned potential PET-MAD, 64 runs (166 atoms): 2,621 to 6,286 s each on 4 vCPUs (AMD EPYC, Intel Xeon).", "r²SCAN relaxation, 128 runs (166 atoms): 142 to 2,035 s each on 16 vCPUs (AMD EPYC, Intel Xeon).", "HSE06 single point, 4 runs (166 atoms): 445 to 639 s each on 16 vCPUs (AMD EPYC)."]}